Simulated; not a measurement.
{"property": "formation energy and charge levels of a defect in a 2D semiconductor or insulator", "host": "monolayer SnSe₂ (1T)", "formula": "SnSe2", "defect": "the atoms of O₂ on a site of Se", "symbol": "O₂_Se", "series": ["Groups on a site of Se, in monolayer SnSe₂, with what is put in changing", "Monolayers with O₂ on the site of an anion, with the host changing"], "method": "Plane-wave PAW DFT in our DFT code, on a free-standing monolayer that repeats only in its plane, with no symmetry and no vibrations. r²SCAN+rVV10 made 122 rough relaxations in a cell of 36 sites at one k-point, from different sites, remade bonds, random moves and net spins, and from the lowest neutral shapes among 120 relaxations in the learned potential PET-MAD and in another. r²SCAN+rVV10 relaxed the lowest few at each charge in the main cell of 108 sites at Γ, and HSE06, which has no dispersion here, relaxed the lowest few of those, and each charge's shape at the next. r²SCAN+rVV10 also tried HSE06's lowest. rev-vdW-DF2 relaxed only r²SCAN+rVV10's lowest, or failing that HSE06's. Each of these three functionals has its own lattice, which is held. Forces were brought under 0.025 eV/Å. The charges from −2 to +2 were tried. The screened hybrid is a single point on HSE06's structure. It is r²SCAN with a share of exact exchange that follows the sheet's calculated screening, from 10% at short range to 100% at long range. Spin–orbit coupling is only in the values that name it, which are single points with any moment along the normal. Each listed charge's lowest state in the main cell was tested by our DFT code's search for lower electronic states. A charged cell is corrected to a lone defect by our own form of the dielectric-slab correction (after Komsa and others, Phys. Rev. X 4, 031044), with r²SCAN+rVV10's static polarisabilities and the far atoms' potentials.", "lab_check_and_known_error": "This kind missed its lab check for levels, sites and ionisation energies, and passed it for the type of doping. The levels were measured by tunnelling in Mo and W dichalcogenides on substrates, while these sheets are free, and are themselves uncertain by 0.1 to 0.35 eV. With spin–orbit shifts added, HSE06's one-electron levels missed 21 measured depths by 0.30 eV on average (14% of the gap, against a mark of 10%), mostly by being shallower, and ordered 87% of clearly different pairs rightly. Its charge transition levels missed 12 by 0.29 eV (15%), the screened hybrid's by 0.27 (14%), and both ordered only 55% rightly. HSE06 had the measured type of doping in 24 of 26 cases, and the site, shape or spin in 10 of 14, some of them measured on thicker crystals, and two hosts' ionisation energies missed by 3% on average. Before doubtful measurements were set aside those were 25 of 29, 10 of 15 and, for three hosts, 6%. No formation energy was checked against a measurement. In r²SCAN+rVV10, and mostly in Mo and W dichalcogenides, a cell about twice as large moved formation energies and levels by 0.02 eV on average (under 1% of the mean energy or gap), though a shallow carrier's can move by 0.2. In that functional VASP repeated 49 formation energies to 0.02 eV on average (0.7% of their mean size), and 99 levels to under 0.01 eV (0.3% of the gap). In 59 cases from across this kind, a search with three times the starts found an HSE06 state that was over 0.1 eV lower (4% of a typical gap) at 10 of 195 charges, by up to 0.85 eV, though at none in a Mo or W dichalcogenide.", "definitions": "A defect counts as named while its guests stay near their sites and no other atom leaves its own by most of a bond. Other defects of the same atoms, such as swaps, weren't searched in full. Charge transition levels are thermodynamic, between the lowest shapes and spins found at each charge, and include the weakly screened energy of charging a sheet in vacuum. Of the band gaps, only the screened hybrid's and G₀W₀'s have that energy too, so a level just beyond another method's edge (a negative depth) can be inside a free sheet's gap. The screened hybrid's depths can be a few tenths of an eV too large, as its gap is mostly wider than G₀W₀'s and lacks spin–orbit coupling. A substrate or a dielectric would narrow the gap, and make donors and acceptors shallower. A carrier spreads over the cell if its mean weight on the outer half of the atoms is over 60% of that on all. A charge that is only such a carrier isn't counted, and a method that doesn't hold a charge has no value for its levels. A defect that is positive at mid-gap acts as a donor, and one that is negative as an acceptor, while a neutral one may still be a deep trap. There two charges are given where a level lies within 0.1 eV, and a neutral defect's spread carrier counts as given up. The screening length is 2π times the in-plane polarisability. One-electron levels are Kohn–Sham eigenvalues above that method's valence band, aligned by the far atoms with no charge correction. They're among the ten bands on either side of the last filled one, less those that spread over the cell. Without spin or spin–orbit coupling each holds two electrons. HSE06's solid reservoirs have r²SCAN+rVV10's cells, which are scaled to its own minimum unless they hold layers, chains or molecules. In a limit that is rich in one of the host's elements, the monolayer sets the other's, and no further compound is considered. A method in which the monolayer is unstable against its elements has no such limits. Heights count from the bent sheet, and nearest atoms are in Å from the defect's middle, with z along the normal. Moments are Hirshfeld's. A small v is a vacancy.", "notes": ["At the charge -1, r²SCAN+rVV10 didn't hold a further electron at the defect.", "At the charge -2, r²SCAN+rVV10 didn't hold a further electron at the defect."], "host_values": {"lattice_constants_Å": {"HSE06": [3.823], "r²SCAN+rVV10": [3.815], "rev-vdW-DF2": [3.848]}, "bonds_in_HSE06_Å": {"Sn–Se": [2.7]}, "band_gap_eV": {"HSE06": 1.52, "screened hybrid": 2.36, "r²SCAN+rVV10": 1.1, "rev-vdW-DF2": 0.71, "r²SCAN+rVV10 with spin–orbit coupling": 1.08, "G₀W₀ from r²SCAN, on HSE06's structure": 2.19}, "valence_band_from_the_vacuum_eV": {"HSE06": -6.58, "screened hybrid": -7.05, "r²SCAN+rVV10": -6.34, "rev-vdW-DF2": -6.17, "r²SCAN+rVV10 with spin–orbit coupling": -6.29}, "static_screening_length_in_r²SCAN+rVV10_Å": 57.8, "carriers_trapped_by_the_perfect_sheet": {"about": "In the same cells and methods, the sheet with no defect was searched for a pair of holes or of electrons that traps itself, from joined atoms and broken bonds, and in HSE06 for a single carrier, from a few distortions. A positive depth means that they are lower trapped than in the band, and a negative one that the state is metastable. No barrier to trapping was calculated, and none of this was checked against a measurement.", "states": [{"carriers": "two holes", "structure_in_HSE06": "Of the host's atoms, these have drawn together: Se–Se from 3.82 to 2.39 Å. Of the host's atoms, these have drawn apart: Se–Sn from 2.70 to 3.85 Å (×2). The sheet bends by 0.2 Å across the cell.", "transition": "(+2/0)", "above_the_valence_band_eV": {"HSE06": -0.08, "screened hybrid": 0.24, "r²SCAN+rVV10": -0.44}}]}, "formation_energy_eV_per_formula_unit": {"HSE06": -1.22, "r²SCAN+rVV10": -1.11, "rev-vdW-DF2": -0.81}}, "formation_energy_when_neutral_eV": {"from O₂ gas and solid Se (P3_121)": {"HSE06": -1.85, "r²SCAN+rVV10": -2.45, "rev-vdW-DF2": -2.62}, "on the two limits": "They are lower bounds, since a guest's own compounds with the host's elements may form first, which can raise them by several eV.", "Sn-rich, with O from O₂ gas": {"HSE06": -2.46, "r²SCAN+rVV10": -3.0, "rev-vdW-DF2": -3.03}, "Se-rich, with O from O₂ gas": {"HSE06": -1.85, "r²SCAN+rVV10": -2.45, "rev-vdW-DF2": -2.62}}, "charge_with_the_Fermi_level_at_mid_gap": {"HSE06": "0", "screened hybrid": "0", "r²SCAN+rVV10": "0", "rev-vdW-DF2": "0"}, "charges_stable_within_the_gap": {"HSE06": [2, 0], "screened hybrid": [2, 0]}, "charge_transition_levels": [{"transition": "(+2/+1)", "caution": "Some of these results are doubtful; see the notes after them.", "from_the_vacuum_eV": {"HSE06": -6.17, "screened hybrid": -6.34, "r²SCAN+rVV10": -6.41, "rev-vdW-DF2": -6.39, "r²SCAN+rVV10 with spin–orbit coupling": -6.4}, "above_the_valence_band_eV": {"HSE06": 0.41, "screened hybrid": 0.7, "r²SCAN+rVV10": -0.07, "rev-vdW-DF2": -0.21, "r²SCAN+rVV10 with spin–orbit coupling": -0.11}, "below_the_conduction_band_eV": {"HSE06": 1.12, "screened hybrid": 1.66, "r²SCAN+rVV10": 1.17, "rev-vdW-DF2": 0.93, "r²SCAN+rVV10 with spin–orbit coupling": 1.18}, "notes_on_the_results": {"caution": ["At the charge +2 the same atoms were 0.4 eV lower as another defect, in r²SCAN+rVV10's rough search, which isn't counted. In HSE06 the charge +1 is never the lowest (negative U)."]}}, {"transition": "(+1/0)", "caution": "Some of these results are doubtful; see the notes after them.", "from_the_vacuum_eV": {"HSE06": -6.46, "screened hybrid": -6.54, "r²SCAN+rVV10": -6.46, "rev-vdW-DF2": -6.38, "r²SCAN+rVV10 with spin–orbit coupling": -6.45}, "above_the_valence_band_eV": {"HSE06": 0.11, "screened hybrid": 0.5, "r²SCAN+rVV10": -0.13, "rev-vdW-DF2": -0.2, "r²SCAN+rVV10 with spin–orbit coupling": -0.16}, "below_the_conduction_band_eV": {"HSE06": 1.41, "screened hybrid": 1.86, "r²SCAN+rVV10": 1.23, "rev-vdW-DF2": 0.91, "r²SCAN+rVV10 with spin–orbit coupling": 1.23}, "notes_on_the_results": {"caution": ["In HSE06 the perfect sheet's own level for trapped holes is deeper than this one or within 0.2 eV of it, so in this step the defect holds them little better, if at all. In HSE06 the charge +1 is never the lowest (negative U)."]}}, {"transition": "(+2/0)", "caution": "Some of these results are doubtful; see the notes after them.", "from_the_vacuum_eV": {"HSE06": -6.32, "screened hybrid": -6.44, "r²SCAN+rVV10": -6.43, "rev-vdW-DF2": -6.38, "r²SCAN+rVV10 with spin–orbit coupling": -6.43}, "above_the_valence_band_eV": {"HSE06": 0.26, "screened hybrid": 0.6, "r²SCAN+rVV10": -0.1, "rev-vdW-DF2": -0.21, "r²SCAN+rVV10 with spin–orbit coupling": -0.13}, "below_the_conduction_band_eV": {"HSE06": 1.26, "screened hybrid": 1.76, "r²SCAN+rVV10": 1.2, "rev-vdW-DF2": 0.92, "r²SCAN+rVV10 with spin–orbit coupling": 1.21}, "notes_on_the_results": {"caution": ["At the charge +2 the same atoms were 0.4 eV lower as another defect, in r²SCAN+rVV10's rough search, which isn't counted."]}}], "agreement_of_the_methods": "HSE06, r²SCAN+rVV10 and rev-vdW-DF2 agree on the sign of the formation energy from the elements, and span 0.77 eV, or 29% of the largest. HSE06, screened hybrid, r²SCAN+rVV10 and rev-vdW-DF2 agree on its charge at mid-gap. From the vacuum, the 4 functionals' (+2/+1) levels span 0.24 eV, or 16% of HSE06's gap. From the vacuum, the 4 functionals' (+1/0) levels span 0.16 eV, or 11% of HSE06's gap. From the vacuum, the 4 functionals' (+2/0) levels span 0.12 eV, or 8% of HSE06's gap.", "states": [{"charge": 2, "method": "HSE06", "net_spin_μB": 0, "structure": "One O lies 1.00 Å inwards and 0.13 Å sideways from a site of Se, with 3 Sn at 2.11 and 2.17 (×2) Å. One O lies 0.97 Å from the sheet's middle plane, with 1 Se at 1.78 Å and 2 Sn at 2.19 and 2.32 Å. Of the host's atoms, these have drawn together: Se–Se from 3.82 to 2.33 Å. Of the host's atoms, these have drawn apart: Se–Sn from 2.70 to 3.24 Å, Se–Sn from 2.70 to 3.25 Å, Se–Sn from 2.70 to 3.72 Å and Se–Sn from 2.70 to 3.90 Å. The sheet bends by 0.3 Å across the cell.", "Bader_charges_e": ["O -1.27", "O -1.17"], "one_electron_levels_in_the_gap_eV": {"HSE06": [], "r²SCAN+rVV10 with spin–orbit coupling": []}, "charge_correction_eV": 2.19, "nearest_atoms": ["O 0.88 1.24 0.28", "O -0.88 -1.24 0.79", "Se -0.38 -2.48 1.97", "Sn 0.83 -0.72 -0.47", "Sn 2.69 2.23 -0.36", "Sn -0.87 2.30 -0.43", "Sn -2.91 -0.93 -0.27", "Se 1.89 -1.94 1.78", "Se -2.72 1.20 1.26", "Se -1.09 0.10 -2.02", "Se 0.96 3.50 -1.96", "Se 2.88 -0.01 -1.94", "Sn -0.91 -4.57 0.06", "Se 4.43 0.95 1.28", "Se 0.88 -3.29 -1.48", "Se -2.74 -3.29 -1.45", "Se 2.76 4.31 1.33", "Se -0.89 4.36 1.29", "Se -4.61 -2.07 1.52"], "next_states_found": [{"higher_by_eV": {"HSE06": 0.06}, "net_spin_μB": 0, "structure": "One Se lies 0.49 Å outwards and 1.34 Å sideways from a site of Se, with 1 O at 1.72 Å, 1 Se at 2.33 Å and 1 Sn at 2.71 Å. From it, that site's other neighbours are 2 Sn at 3.46 and 4.31 Å. One O lies 0.86 Å inwards and 0.23 Å sideways from a site of Se, with 3 Sn at 2.12 (×2) and 2.15 Å. One O lies 0.15 Å outwards and 1.22 Å sideways from a site of Se, with 1 Se at 1.72 Å and 1 Sn at 2.08 Å. Those two sites are 3.83 Å apart, in one plane of atoms. Of the host's atoms, these have drawn apart: Se–Sn from 2.70 to 3.69 Å and Se–Sn from 2.70 to 3.92 Å. The sheet bends by 0.2 Å across the cell."}]}, {"charge": 1, "method": "HSE06", "net_spin_μB": 1, "structure": "One O lies 1.03 Å inwards and 0.09 Å sideways from a site of Se, with 3 Sn at 2.15 (×2) and 2.16 Å. One O lies 0.95 Å from the sheet's middle plane, with 1 Se at 1.77 Å and 2 Sn at 2.19 and 2.31 Å. Of the host's atoms, these have drawn apart: Se–Sn from 2.70 to 3.17 Å, Se–Sn from 2.70 to 3.31 Å and Se–Sn from 2.70 to 3.61 Å. The sheet bends by 0.3 Å across the cell.", "largest_moments_μB": ["Se 0.40", "Se 0.28", "Se 0.06"], "Bader_charges_e": ["O -1.27", "O -1.17"], "one_electron_levels_in_the_gap_eV": {"HSE06": ["0.11: up, filled, 90% on Se, 8% on Sn", "1.11: down, empty, 80% on Se, 18% on Sn"], "r²SCAN+rVV10 with spin–orbit coupling": ["0.44: empty"]}, "charge_correction_eV": 0.55, "nearest_atoms": ["O 0.87 1.24 0.26", "O -0.87 -1.24 0.77", "Se -0.54 -2.56 1.91", "Sn 0.85 -0.76 -0.50", "Sn 2.65 2.25 -0.39", "Sn -0.89 2.29 -0.42", "Sn -2.91 -0.92 -0.27", "Se -1.11 0.12 -2.02", "Se -2.74 1.21 1.27", "Se 0.90 3.52 -1.97", "Se 2.89 0.03 -1.95", "Se 2.27 -1.97 1.45", "Sn -0.96 -4.52 0.06", "Se 0.80 -3.31 -1.59", "Se 4.45 1.11 1.31", "Se -2.81 -3.28 -1.45", "Se 2.70 4.34 1.31", "Se -0.93 4.37 1.28", "Se -4.64 -2.06 1.52"], "next_states_found": [{"higher_by_eV": {"HSE06": 0.18}, "net_spin_μB": 1, "structure": "One O lies 0.90 Å inwards and 0.16 Å sideways from a site of Se, with 3 Sn at 2.12, 2.15 and 2.18 Å. One O lies 0.18 Å beyond the sheet's outer plane of atoms, with 1 Se at 1.71 Å and 1 Sn at 2.10 Å. Of the host's atoms, these have drawn apart: Se–Sn from 2.70 to 3.19 Å and Se–Sn from 2.70 to 3.43 Å."}, {"higher_by_eV": {"HSE06": 0.27}, "net_spin_μB": 1, "structure": "One Se lies 0.41 Å outwards and 1.07 Å sideways from a site of Se, with 1 Se at 2.34 Å and 1 Sn at 2.73 Å. From it, that site's other neighbours are 2 Sn at 3.35 and 3.92 Å. One O lies 1.00 Å inwards and 0.14 Å sideways from a site of Se, with 3 Sn at 2.11 and 2.16 (×2) Å. One O lies 0.98 Å from the sheet's middle plane, with 1 Se at 1.78 Å and 2 Sn at 2.21 and 2.29 Å. Those two sites are 3.82 Å apart, in one plane of atoms. Of the host's atoms, these have drawn apart: Se–Sn from 2.70 to 3.24 Å and Se–Sn from 2.70 to 3.69 Å. The sheet bends by 0.3 Å across the cell."}]}, {"charge": 0, "method": "HSE06", "net_spin_μB": 0, "structure": "One O lies 1.00 Å inwards and 0.08 Å sideways from a site of Se, with 3 Sn at 2.16 Å. One O lies 0.87 Å from the sheet's middle plane, with 1 Se at 1.80 Å and 2 Sn at 2.17 and 2.25 Å. Of the host's atoms, these have drawn apart: Se–Sn from 2.70 to 3.44 Å (×2). The sheet bends by 0.3 Å across the cell.", "Bader_charges_e": ["O -1.27", "O -1.17"], "one_electron_levels_in_the_gap_eV": {"HSE06": ["0.08: filled, 89% on Se, 9% on Sn"], "r²SCAN+rVV10 with spin–orbit coupling": ["0.08 (×2): filled"]}, "nearest_atoms": ["O 0.89 1.24 0.35", "O -0.89 -1.24 0.78", "Se -0.85 -2.58 1.98", "Sn 0.88 -0.78 -0.38", "Sn 2.68 2.24 -0.34", "Sn -0.87 2.28 -0.37", "Sn -2.86 -0.91 -0.26", "Se -1.06 0.14 -1.98", "Se -2.74 1.23 1.30", "Se 0.92 3.51 -1.93", "Se 2.90 0.05 -1.88", "Sn -0.98 -4.47 0.18", "Se 0.80 -3.28 -1.49", "Se 2.58 -1.91 1.42", "Se -2.81 -3.28 -1.43", "Se 4.53 1.22 1.38", "Se 2.71 4.37 1.32", "Se -0.92 4.39 1.30", "Se -4.64 -2.03 1.53"], "next_states_found": [{"higher_by_eV": {"HSE06": 0.01}, "net_spin_μB": 0, "structure": "One O lies 0.92 Å inwards and 0.17 Å sideways from a site of Se, with 3 Sn at 2.13 (×2) and 2.18 Å. One O lies 0.09 Å beyond the sheet's outer plane of atoms, with 1 Se at 1.74 Å and 1 Sn at 2.04 Å. Of the host's atoms, these have drawn apart: Se–Sn from 2.70 to 3.38 Å. The sheet bends by 0.2 Å across the cell."}]}], "lowest_neutral_shapes_of_the_search": [{"method": "r²SCAN+rVV10, roughly, in the small cell", "above_the_lowest_eV": 0.0, "net_spin_μB": 0, "structure": "One O lies 0.92 Å inwards and 0.17 Å sideways from a site of Se, with 3 Sn at 2.12, 2.14 and 2.19 Å. One O lies 0.12 Å beyond the sheet's outer plane of atoms, with 1 Se at 1.75 Å and 1 Sn at 2.05 Å. Of the host's atoms, these have drawn apart: Se–Sn from 2.71 to 3.39 Å."}, {"method": "r²SCAN+rVV10, roughly, in the small cell", "above_the_lowest_eV": 0.01, "net_spin_μB": 0, "structure": "One O lies 0.98 Å inwards and 0.06 Å sideways from a site of Se, with 3 Sn at 2.15 and 2.17 (×2) Å. One O lies 0.86 Å from the sheet's middle plane, with 1 Se at 1.81 Å and 2 Sn at 2.16 and 2.25 Å. Of the host's atoms, these have drawn apart: Se–Sn from 2.71 to 3.43 Å and Se–Sn from 2.71 to 3.44 Å. The sheet bends by 0.2 Å across the cell."}, {"method": "r²SCAN+rVV10, roughly, in the small cell", "above_the_lowest_eV": 0.17, "net_spin_μB": 0, "structure": "One O lies 1.11 Å from the sheet's middle plane, with 1 Se at 1.80 Å and 2 Sn at 2.17 Å. One O lies 0.74 Å inwards and 0.17 Å sideways from a site of Se, with 3 Sn at 2.15 and 2.19 (×2) Å. Of the host's atoms, these have drawn apart: Se–Sn from 2.71 to 3.46 Å (×2)."}, {"method": "r²SCAN+rVV10, roughly, in the small cell", "above_the_lowest_eV": 1.36, "net_spin_μB": 0, "structure": "One O lies 0.75 Å inwards and 0.54 Å sideways from a site of Se, with 1 O at 1.42 Å and 2 Sn at 2.21 Å. From it, that site's other neighbours are 1 Sn at 2.93 Å. One O lies 0.14 Å inwards and 0.73 Å sideways from a site of Se, with 1 O at 1.42 Å and 1 Sn at 2.08 Å."}], "run_times": ["r²SCAN+rVV10 single point in our DFT code (36 atoms): 18 s on 4 vCPUs (AMD EPYC).", "r²SCAN+rVV10 rough relaxations of the search, up to eight in turn, in our DFT code, 24 runs (37 atoms): 73 to 2,422 s each on 4 vCPUs (AMD EPYC, Intel Xeon).", "relaxations with a learned potential, and not DFT (37 atoms): 11 s on one shared H100.", "relaxations with the learned potential PET-MAD, and not DFT (37 atoms): 142 s on 16 vCPUs (AMD EPYC).", "r²SCAN+rVV10 single point in our DFT code, 5 runs (108 to 109 atoms): 64 to 238 s each on 16 vCPUs (AMD EPYC, Intel Xeon).", "r²SCAN+rVV10 relaxation in our DFT code, 20 runs (109 atoms): 138 to 2,857 s each on 16 vCPUs (AMD EPYC, Intel Xeon).", "HSE06 single point in our DFT code (108 atoms): 17 s on one H200.", "HSE06 relaxation in our DFT code, 10 runs (109 atoms): 15 to 42 s each on one H100.", "HSE06 search for a lower electronic state in our DFT code, 5 runs (109 atoms): 58 to 65 s each on one H100.", "r²SCAN+rVV10 search for a lower electronic state in our DFT code, 4 runs (109 atoms): 345 to 787 s each on 16 vCPUs (AMD EPYC, Intel Xeon).", "screened hybrid single point in our DFT code (108 atoms): 58 s on one H200.", "screened hybrid single point with a search for a lower electronic state in our DFT code, 3 runs (109 atoms): 65 to 169 s each on one H100.", "rev-vdW-DF2 single point in our DFT code (108 atoms): 41 s on 16 vCPUs (AMD EPYC).", "rev-vdW-DF2 relaxation with a search for a lower electronic state in our DFT code, 3 runs (109 atoms): 173 to 364 s each on 16 vCPUs (AMD EPYC, Intel Xeon).", "r²SCAN+rVV10 spin–orbit single point in our DFT code (108 atoms): 20 s on one H200.", "r²SCAN+rVV10 spin–orbit single point with a search for a lower electronic state in our DFT code, 3 runs (109 atoms): 16 to 45 s each on one H100."]}